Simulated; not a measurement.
{"formula": "Mg3BiN", "space_group": "Pm-3m", "property": "point defect", "of": {"defect": "N vacancy"}, "method": {"name": "DD-RSH-CAM supercell at one k-point, with the atoms held where r²SCAN left them after a search in PBEsol, and corrected for its size", "program": "VASP 6.6.1, with our DFT code for the band gap and the permittivities, our DFT code for the step to the valence-band top, and pydefect 0.10.1 for the correction", "known_error": "Seven anion vacancies' levels were 0.2 eV from measured ones on average. Any check of this hybrid's levels against measurement, here or in the notes, used r²SCAN's step from the supercell's highest filled level to the valence-band top. None was repeated with the hybrid's own step, which is used here. That step is calculated in our DFT code, and is taken to be the same in VASP."}, "notes": ["Charges from +3 to +1 were calculated, in a supercell of 50 atoms whose images lie 9.8 Å apart. There, at one mean-value k-point, away from Γ, VASP relaxed five defect structures with PBEsol, and then, with r²SCAN, the best at each charge that the defect held. A relaxation stops, often at its first step in the second functional, once it is predicted to gain under 4 meV more in the first or 8 meV in the second, and that gain is counted. One that runs out of steps may have up to 50 meV left. The size correction (after Kumagai and Oba) uses a static permittivity of 27.", "A shallow level's depth isn't the hybrid's own, since the model takes its mass and permittivity from the study in r²SCAN.", "The remaining notes are on the crystal's structure and ground state.", "Without spin–orbit coupling, the gap in r²SCAN of a compound of Pb, Bi or Po can be far wider than the real one, as it is in PbTe and Bi₂Te₃.", "With spin–orbit coupling a gap in r²SCAN is usually too narrow, so it needn't be nearer the real one than the gap without."], "caution": "Some of these results are doubtful; see the notes after them.", "structure": {"cell": {"a": 4.396}, "sites": [["Mg", "3c", 0, 0.5, 0.5], ["Bi", "1a", 0, 0, 0], ["N", "1b", 0.5, 0.5, 0.5]], "relaxed_in": "r²SCAN", "starting_structure": "a calculated one from the Open Quantum Materials Database"}, "values": {"host_band_gap_eV": 1.12, "stable_charges": [2, 1, 0], "further_charges_may_be_stable": true, "transition_levels": [{"charges": "+2/+1", "above_valence_band_eV": 0.04, "below_conduction_band_eV": 1.08}, {"charges": "+1/0", "above_valence_band_eV": 1.12, "below_conduction_band_eV": 0.0, "kind": "shallow donor"}]}, "ground_state": {"method": "r²SCAN", "program": "our DFT code", "energy_above_hull_meV_per_atom": 0, "magnetic_order": "none"}, "notes_on_the_results": {"notes": ["VASP then ran DD-RSH-CAM on two of the defect's structures and on the perfect cell, with the atoms held. Those are the states that were stable in r²SCAN or might become so, and the hybrid hasn't tested any other charge. The valence-band top is the perfect cell's highest level, moved by DD-RSH-CAM's own step from its k-point to the true top, and the gap of 1.1 eV is DD-RSH-CAM's by our DFT code. These values leave out spin–orbit coupling, which narrows the ground state's gap by 0.41 eV. The step from the perfect cell's highest filled level to the valence-band top is 0.46 eV, by two DD-RSH-CAM runs in our DFT code on r²SCAN's structures: the perfect supercell at its one k-point, and the crystal's own cell on a k-mesh. Having only one k-point shifts that level, usually downwards through the exact exchange, and counting the step from it cancels that error. DD-RSH-CAM's share of exact exchange falls from 100% at short range to 8% at long range, which is the inverse of the crystal's electronic permittivity, and is half way between at 0.4 Å.", "As the Fermi level rises through the gap, the defect's charge goes from +2 to +1, then 0. (+2/+1) lies 0.04 eV above the valence-band top and 1.08 eV below the conduction-band bottom. (+1/0) is shallow: no supercell had that charge, and a hydrogen-like model with a calculated band mass of 0.23 free-electron masses binds it by under 0.01 eV. No negative state was found to be stable in the gap.", "Counting from the valence-band top, the study from r²SCAN's energies, in HSE06's gap of 1.3 eV, has (+2/+1) at 0.12 eV; (+1/0) shallow, under 0.01 eV from the conduction-band bottom by a hydrogen-like model. That puts (+2/+1) 1.14 eV below HSE06's conduction-band bottom.", "At a charge of +2, with one unpaired electron and 56% of the atoms' spin on four Bi and two N, its 6 nearest Mg (at first 2.20 Å away) move about 0.2 Å outwards. At a charge of +1, its 6 nearest Mg (at first 2.20 Å away) move about 0.1 Å outwards.", "No run was made at a charge of 0, so a deeper state there isn't ruled out. No run was made at a negative charge, since the search stops where PBEsol shows no level of the defect's own for more electrons, so such a state isn't ruled out. That near the valence-band top, and at so high a charge, (+2/+1) may not lie in the gap at all, given the error of the correction for the cell's size."]}, "run_times": {"this_property": ["Our DFT code, r²SCAN DFPT permittivity and Born charges with their ground state (5 atoms, 256 k-points, 864-point k-mesh for the density and further k-points of its own for the field's response): 76 s on 4 vCPUs (AMD EPYC).", "Our DFT code, RPA@r²SCAN dielectric matrix at one q-point with its ground state (5 atoms, 4 k-points, 762 empty bands, 150 eV screening cutoff): 12 s on 4 vCPUs (Intel Xeon).", "Our DFT code, DD-RSH-CAM single point (5 atoms, 256 k-points): 9 s on 16 vCPUs (AMD EPYC).", "Our DFT code, DD-RSH-CAM's screened stand-in single point with band energies (5 atoms, 256 k-points, bands at 3 k-points): 27 s on 16 vCPUs (Intel Xeon).", "Our DFT code, r²SCAN single point (5 atoms, 108 k-points): 5 s on 4 vCPUs (AMD EPYC).", "Our DFT code, HSE06 single point with band energies (5 atoms, 256 k-points, bands at 3 k-points): 24 s on 16 vCPUs (Intel Xeon).", "Our DFT code, r²SCAN single point with band energies (5 atoms, 256 k-points, bands at 4 k-points): 8 s on 4 vCPUs (Intel Xeon).", "Our DFT code, r²SCAN DFPT Γ-point phonons, permittivity and Born charges with their ground state (5 atoms, 256 k-points, 2,048-point k-mesh for the density and further k-points of its own for the field's response): 2.0 min on 4 vCPUs (Intel Xeon).", "pydefect, finite-size charge corrections, 10 runs: 2 to 3 s each on 4 vCPUs, summing to 21 s.", "Our DFT code, DD-RSH-CAM single point of the perfect supercell for the step to the valence-band top (50 atoms, 1 k-point): 82 s on 16 vCPUs (Intel Xeon).", "Our DFT code, DD-RSH-CAM single point with band edges for the step to the valence-band top (5 atoms, 216 k-points): 30 s on 16 vCPUs (Intel Xeon).", "Its runs, timed or not, include those on the perfect crystal, and the semilocal search for the defect's structures."]}}